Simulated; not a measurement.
{"material": "A free film of polar orthorhombic (Pca2₁) ZrO2 with (101) faces, 8 layers of cations thick, at its crystal's own lattice, with 1 × (O replaced by 2 F) on each face of the cell", "series": ["A free film of polar orthorhombic (Pca2₁) ZrO2 with (101) faces, 8 layers of cations thick, at its crystal's own lattice, with both faces ended alike. What changes is the ending.", "A free film of a compound in the phase polar orthorhombic (Pca2₁) with (101) faces, 8 layers of cations thick, at its crystal's own lattice, with 1 × (O replaced by 2 F) on each face of the cell. What changes is the compound.", "A free film of ZrO2 with faces that come from the fluorite cube's {110}, 8 layers of cations thick, at its crystal's own lattice, with 1 × (O replaced by 2 F) on each face of the cell. What changes is the phase and its face.", "A free film of polar orthorhombic (Pca2₁) ZrO2 with (101) faces, 8 layers of cations thick, at its crystal's own lattice, with n × (O replaced by 2 F) on each face of the cell. What changes is the number n."], "method": "Plane-wave PAW DFT in VASP 6.6.1, with static nuclei and a 600 eV cutoff, on a neutral periodic film of Zr16O30F4 with 14 Å of vacuum and a dipole correction. It was cut from the crystal's r²SCAN+rVV10 structure (indexed on a cell of 5.273, 5.062 and 5.085 Å at 90.0°, 90.0° and 90.0°), with a face of 5.062 × 7.325 Å at 90.0°. Energies are on a 2×1 k-mesh that is shifted off Γ. Levels are on a 2×2 one with Γ, which can miss a band's edge, and so are HSE06's energies, as differences from r²SCAN+rVV10's. One-shot HSE06 is HSE06's energy and levels on r²SCAN+rVV10's orbitals, without self-consistency. There is no vibrational energy, substrate or electrode. The learned potential PET-MAD, with an electrostatic term of ours, relaxed 858 arrangements of a face on 1 cut of the crystal, with the inside held, and then 60 whole films. It also relaxed 3 starts made from the forms that like films take at another thickness or strain, in a smaller cell or in a like compound. With steps from PET-MAD, r²SCAN+rVV10 relaxed 7 structures, and this is the lowest. The others ended +0.00, +0.53, +0.57, +0.57, +0.57 and +0.59 eV from it. One that only DFT keeps may have little or no barrier against leaving its phase. No larger cell was searched, and no other phase unless this film or a like one fell into it. Every atom was free, with no symmetry. The other functionals' values are single points on that structure and on its crystal's. By our own marks, a film keeps its phase if at most a twentieth of its middle layers' bonds break, as few are new, and as vectors they lie within 0.35 Å of the crystal's on average. A bond that moves by over 1.2 Å counts as broken.", "known_errors": ["We have no measured energy for this sort of ending.", "The crystals' ionisation energies in HSE06, one-shot or self-consistent, against 9 from photoemission on oxides and GaN: 7% off on average (our mark is 10%), and 3 are too large in size; the changes between them are 71% off (mark 50%), and 24 of 27 go the right way. This missed our marks.", "A search with twice the effort, from another seed, found a lower form, by over 0.02 J/m², in 3 of 34 films with an ending or moved ions that keep their phase. The largest gain was 0.09 J/m², or 8% of their mean surface energy.", "The records give the forms so found, but a film with no such start may have missed as much.", "In PBEsol, Quantum ESPRESSO's energies for each area differ from VASP's by 1.1% on average, in 82 of our bare films.", "On average over the 319 of our bare ZrO2 films that had both, one-shot HSE06 differs from self-consistent HSE06 by 0.2% in the energy for each area, +0.05 eV (+0.6%) in the ionisation energy and +0.12 eV (+2.4%) in the gap."], "doubts": ["Some of these results are doubtful; see the notes after them."], "thickness_at_the_crystal's_density_nm": 1.46, "r²SCAN+rVV10_phase": "Of the 81 bonds that its middle has as cut, it has broken 6, and it has made 6 new. As vectors they lie 0.63 Å from the crystal's. The coordination there is 6.7. So it has left its phase, as it was cut. Of the compound's crystals that we calculated, each turned and strained to fit, the nearest to its middle is polar orthorhombic (Pca2₁), with the atoms a root-mean-square 0.09 Å off, and the next is non-polar orthorhombic (Pbcn), at 0.35 Å. So it may be the same phase turned or shifted.", "energies": {"about": "The film's energy over that of its crystal and the gases, for the area of its two faces, so it's their mean. The cell takes up 4 HF and gives off 2 H2O, as free molecules at 0 K.", "excess_energy_J_per_m2": {"r²SCAN+rVV10": 0.525, "r²SCAN": 0.309, "PBEsol": 0.304, "LDA": 0.425, "one-shot HSE06": 0.238, "spread_as_percent_of_the_main_value": 55}, "the_compound's_usual_phase": "monoclinic (P2₁/c)", "the_film's_energy_over_that_phase's_crystal_and_the_gases_meV_per_cation": {"r²SCAN+rVV10": 186.6, "r²SCAN": 139.2, "PBEsol": 140.2, "LDA": 162.9, "one-shot HSE06": 131.1}, "its_own_crystal's_part_of_that_meV_per_cation": {"r²SCAN+rVV10": 34.8, "r²SCAN": 50.0, "PBEsol": 52.3, "LDA": 40.1, "one-shot HSE06": 62.4}, "coverage": "2.70 × (O replaced by 2 F) per nm²", "energy_of_the_change_from_the_bare_film_eV": {"for": "each (O replaced by 2 F)", "r²SCAN+rVV10": -3.746, "r²SCAN": -3.686, "PBEsol": -3.425, "LDA": -3.699, "one-shot HSE06": -3.57, "methods_agree_on_the_sign": "yes"}}, "r²SCAN+rVV10_stress": {"about": "The film's stress beyond its crystal's, as the mean of its two faces. It's positive where a face would shrink, and x is along the cell's first axis.", "excess_stress_N_per_m": {"xx": -2.18, "yy": 1.48, "xy": -0.03}}, "r²SCAN+rVV10_polarisation": {"the_crystal's_bound_charge_by_formal_charges": "0.91 e on each face of the cell (39 μC/cm²), positive on the bottom"}, "levels_eV": {"the_top's_vacuum_over_the_bottom's": {"r²SCAN+rVV10": 0.0, "r²SCAN": 0.0, "PBEsol": 0.0, "LDA": 0.0}, "about_the_edges": "Against the vacuum beside each face. The film's own edges are its last filled and first empty levels, wherever in the film they lie.", "the_film's_own_edges": {"r²SCAN+rVV10": {"top": {"ionisation_energy": 8.09, "electron_affinity": 3.76}, "bottom": {"ionisation_energy": 8.1, "electron_affinity": 3.77}, "gap": 4.33}, "one-shot HSE06": {"top": {"ionisation_energy": 8.85, "electron_affinity": 3.29}, "bottom": {"ionisation_energy": 8.86, "electron_affinity": 3.3}, "gap": 5.56}}}, "r²SCAN+rVV10_structure": {"about": "Coordinations are Hoppe's effective ones, with their weighted bond lengths. An anion's charge is Bader's, with its hydrogens'. A face's anions are those down to 1.2 Å under its outer layer of cations.", "space_group_within_0.05_A": "P2_1", "its_cut_leaves_two_like_faces": false, "the_crystal": {"coordination": 6.8, "bond_A": 2.148, "bader_charge_e": 2.68, "anions": ["4 O on 3 cations at 2.12 Å, -1.33 e", "4 O on 4 cations at 2.19 Å, -1.35 e"]}, "layers_of_cations_from_the_top": {"coordination": [5.8, 6.4, 6.7, 6.7, 6.7, 6.7, 6.4, 5.8], "bond_A": [2.087, 2.135, 2.142, 2.145, 2.145, 2.142, 2.136, 2.087], "bader_charge_e": [2.68, 2.68, 2.68, 2.68, 2.68, 2.68, 2.68, 2.68]}, "spacings_between_them_A": [1.499, 2.112, 1.583, 2.068, 1.583, 2.112, 1.498], "their_changes_from_the_crystal's_percent": [-18.1, 15.4, -13.5, 13.0, -13.5, 15.4, -18.1], "each_face's_anions_and_any_foreign_ones_inside": {"top": ["1 F on 1 cation at 1.92 Å, -0.70 e", "1 F on 2 cations at 2.20 Å, -0.78 e", "4 O on 3 cations at 2.11 Å, -1.30 e"], "bottom": ["1 F on 1 cation at 1.92 Å, -0.70 e", "1 F on 2 cations at 2.20 Å, -0.78 e", "4 O on 3 cations at 2.11 Å, -1.30 e"]}, "cell_A": [[5.062, 0.0, 0.0], [0.0, 7.325, 0.0], [0.0, 0.0, 30.4]], "fractional_positions": {"F": "0.7223 0.3451 0.7704; 0.0408 0.6716 0.7179; 0.5398 0.6413 0.2822; 0.2196 0.9684 0.2296", "O": "0.4584 0.0416 0.7152; 0.9409 0.0400 0.7076; 0.5405 0.5497 0.6953; 0.0433 0.3423 0.6749; 0.4505 0.8357 0.6454; 0.5307 0.2363 0.6446; 0.9499 0.8010 0.6444; 0.4511 0.5422 0.5973; 0.0475 0.1361 0.5970; 0.9522 0.5158 0.5917; 0.5564 0.0205 0.5682; 0.0598 0.8139 0.5521; 0.4495 0.3150 0.5283; 0.5600 0.6923 0.5243; 0.9494 0.2933 0.5230; 0.4493 0.0192 0.4771; 0.0600 0.6202 0.4758; 0.9494 0.9974 0.4717; 0.5598 0.4986 0.4479; 0.0559 0.2920 0.4318; 0.4521 0.7967 0.4083; 0.5469 0.1766 0.4031; 0.9508 0.7703 0.4028; 0.4496 0.5117 0.3556; 0.0297 0.0760 0.3554; 0.9501 0.4769 0.3547; 0.5427 0.9704 0.3251; 0.0394 0.7629 0.3046; 0.4401 0.2726 0.2925; 0.9576 0.2713 0.2849", "Zr": "0.6995 0.2752 0.7098; 0.6954 0.8187 0.7000; 0.2019 0.0657 0.6580; 0.2130 0.5722 0.6532; 0.7021 0.7728 0.5874; 0.6984 0.2889 0.5848; 0.1984 0.5434 0.5359; 0.1975 0.0617 0.5322; 0.6974 0.2507 0.4678; 0.6982 0.7691 0.4642; 0.1982 0.0236 0.4152; 0.2018 0.5395 0.4127; 0.7126 0.7406 0.3468; 0.7012 0.2471 0.3421; 0.1948 0.4940 0.3001; 0.1985 0.0374 0.2903"}}, "notes_on_the_results": {"doubts": ["This film has left the phase that it was cut from, so its values are those of what it became, and its energy for each area isn't that phase's surface energy. ", "The bare film that its change counts from is only metastable, 0.24 J/m² over one that has left the phase, in r²SCAN+rVV10."]}, "run_times": ["a crystal's r²SCAN+rVV10 relaxation in VASP, with steps from PET-MAD, 10 runs (12 to 24 atoms): 274 to 1,537 s each on 16 vCPUs (AMD EPYC, Intel Xeon).", "a search of the faces with the learned potential PET-MAD, 5 runs (48 to 50 atoms): 233 to 697 s each on 16 vCPUs (AMD EPYC, Intel Xeon).", "a film's r²SCAN+rVV10 relaxation in VASP, with steps from PET-MAD, 21 runs (48 to 50 atoms): 327 to 2,246 s each on 16 vCPUs (AMD EPYC, Intel Xeon).", "relaxations with the learned potential PET-MAD, 6 runs (48 to 50 atoms): 41 to 98 s each on 8 vCPUs (AMD EPYC, Intel Xeon).", "a film's single points in VASP, in r²SCAN+rVV10, r²SCAN, PBEsol and the LDA, with Bader's charges by critic2, 2 runs (48 to 50 atoms): 597 to 730 s each on 16 vCPUs (AMD EPYC, Intel Xeon).", "a film's one-shot HSE06 single point in VASP, after one in r²SCAN+rVV10, 2 runs (48 to 50 atoms): 880 to 1,096 s each on 16 vCPUs (AMD EPYC).", "a crystal's single points in VASP, in r²SCAN+rVV10, r²SCAN, PBEsol and the LDA, with Bader's charges by critic2 (12 atoms): 180 s on 8 vCPUs (AMD EPYC).", "a crystal's one-shot HSE06 single point in VASP, after one in r²SCAN+rVV10, 3 runs (12 atoms): 143 to 197 s each on 8 vCPUs (AMD EPYC, Intel Xeon).", "a crystal's single points in VASP, in r²SCAN+rVV10, r²SCAN, PBEsol and the LDA, with Bader's charges by critic2, 2 runs (12 atoms): 179 to 240 s each on 16 vCPUs (AMD EPYC).", "a film's HSE06 single point in VASP, after one in r²SCAN+rVV10 (48 atoms): 4,817 s on 32 vCPUs (Intel Xeon).", "a crystal's HSE06 single point in VASP, after one in r²SCAN+rVV10 (12 atoms): 1,358 s on 32 vCPUs (AMD EPYC).", "a crystal's r²SCAN+rVV10 relaxation in VASP, with steps from PET-MAD, 2 runs (12 atoms): 330 to 446 s each on 8 vCPUs (Intel Xeon).", "a molecule's r²SCAN+rVV10 relaxation in VASP, and its single points in the other functionals, 2 runs (2 to 3 atoms): 457 to 496 s each on 16 vCPUs (AMD EPYC)."]}